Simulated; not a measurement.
{"series": "HI* → H* + I*, on the clean faces of conductors", "what_changes": "the face", "about": "These values are gathered from the members' own records, and the series may have further members that aren't given here. A pair of members is compared in the methods that have both. The methods disagree on it if two put it in opposite orders, each by more than any stated margin, and it's otherwise too close to tell if one is within that margin. Signs are counted likewise. A percentage is null where the mean size is within the margin. Agreement between methods doesn't show that they're right.", "quantities": [{"quantity": "the reaction's energy, in eV", "methods_and_checks": ["Plane-wave PAW DFT. rev-vdW-DF2 made the structures and vibrations, from starts that learned potentials proposed, and r²SCAN+rVV10, optB88-vdW and RPBE are single points on those structures. optB88-vdW is close kin to rev-vdW-DF2, so their agreement shows little, and RPBE has no dispersion, so it binds large fragments too weakly. A star marks what is adsorbed. Each fragment is alone in its cell on a clean face, where a film that grows is crowded and rough. Energies are electronic, with no zero-point energy unless they say so. Against 9 binding energies of H, O and small molecules on Ru, Rh and Ir, derived from measurements, the mean absolute error was 0.33 eV (29% of the mean size) in rev-vdW-DF2, 0.49 (43%) in r²SCAN+rVV10, 0.33 (29%) in optB88-vdW and 0.29 (25%) in RPBE. In rev-vdW-DF2, all of them were too strong. RPBE's error is mostly that of NH₃ and two alkanes, which it binds too weakly or not at all. In rev-vdW-DF2, 7 differences between them of over 0.2 eV (0.61 on average) were 25% off, and 100% had the right sign. So rev-vdW-DF2 missed our pass mark (0.2 eV and 25%, with differences under 50% off and 85% right in sign). Trends between faces are barely tested. No measured case had a halogen, a precursor or a large ligand, or was on Mo or a compound."], "members": [{"member": "Al₃Sc(111)", "rev-vdW-DF2": -1.83, "r²SCAN+rVV10": -1.99, "optB88-vdW": -1.85, "RPBE": -1.68}, {"member": "Al₃Ta(110)", "rev-vdW-DF2": -1.38, "r²SCAN+rVV10": -1.46, "optB88-vdW": -1.42, "RPBE": -1.33}, {"member": "Al₃Ti(110)", "rev-vdW-DF2": -1.43, "r²SCAN+rVV10": -1.56, "optB88-vdW": -1.44, "RPBE": -1.28}, {"member": "Co(0001)", "rev-vdW-DF2": -2.08, "r²SCAN+rVV10": -2.28, "optB88-vdW": -2.05, "RPBE": -1.99}, {"member": "CoAl(110)", "rev-vdW-DF2": -2.25, "r²SCAN+rVV10": -2.48, "optB88-vdW": -2.19, "RPBE": -2.12}, {"member": "CoSi(100)", "rev-vdW-DF2": -1.03, "r²SCAN+rVV10": -1.12, "optB88-vdW": -1.04, "RPBE": -1.01}, {"member": "CoSi₂(110)", "rev-vdW-DF2": -1.24, "r²SCAN+rVV10": -1.54, "optB88-vdW": -1.17, "RPBE": -1.07}, {"member": "CoSi₂(111)", "rev-vdW-DF2": -1.45, "r²SCAN+rVV10": -1.77, "optB88-vdW": -1.35, "RPBE": -1.26}, {"member": "CsCl-type RuSi(110)", "rev-vdW-DF2": -1.26, "r²SCAN+rVV10": -1.32, "optB88-vdW": -1.24, "RPBE": -1.16}, {"member": "Cu(111)", "rev-vdW-DF2": -1.59, "r²SCAN+rVV10": -1.93, "optB88-vdW": -1.54, "RPBE": -1.44}, {"member": "D0₂₃-ZrAl₃(110)", "rev-vdW-DF2": -1.87, "r²SCAN+rVV10": -2.04, "optB88-vdW": -1.9, "RPBE": -1.81}, {"member": "HfSi(210)", "rev-vdW-DF2": -1.31, "r²SCAN+rVV10": -1.39, "optB88-vdW": -1.35, "RPBE": -1.24}, {"member": "IrAl(110)", "rev-vdW-DF2": -1.8, "r²SCAN+rVV10": -1.97, "optB88-vdW": -1.75, "RPBE": -1.71}, {"member": "IrSi(011)", "rev-vdW-DF2": -1.36, "r²SCAN+rVV10": -1.63, "optB88-vdW": -1.33, "RPBE": -1.46}, {"member": "MnP-type RhSi(011)", "rev-vdW-DF2": -1.26, "r²SCAN+rVV10": -1.37, "optB88-vdW": -1.28, "RPBE": -1.17}, {"member": "Mo(110)", "rev-vdW-DF2": -2.44, "r²SCAN+rVV10": -2.66, "optB88-vdW": -2.44, "RPBE": -2.37}, {"member": "Mo(111)", "rev-vdW-DF2": -2.42, "r²SCAN+rVV10": -2.67, "optB88-vdW": -2.48, "RPBE": -2.45}, {"member": "Mo(321)", "rev-vdW-DF2": -2.47, "r²SCAN+rVV10": -2.75, "optB88-vdW": -2.47, "RPBE": -2.46}, {"member": "Mo₃Si(110)", "rev-vdW-DF2": -0.98, "r²SCAN+rVV10": -1.04, "optB88-vdW": -0.95, "RPBE": -0.89}, {"member": "Mo₅Si₃(110)", "rev-vdW-DF2": -1.99, "r²SCAN+rVV10": -2.09, "optB88-vdW": -2.03, "RPBE": -1.98}, {"member": "NbSi₂(10-12)", "rev-vdW-DF2": -1.76, "r²SCAN+rVV10": -1.95, "optB88-vdW": -1.74, "RPBE": -1.63}, {"member": "NiAl(100)", "rev-vdW-DF2": -2.43, "r²SCAN+rVV10": -2.67, "optB88-vdW": -2.49, "RPBE": -2.27}, {"member": "NiAl(110)", "rev-vdW-DF2": -1.55, "r²SCAN+rVV10": -1.88, "optB88-vdW": -1.45, "RPBE": -1.32}, {"member": "NiSi(010)", "rev-vdW-DF2": -1.6, "r²SCAN+rVV10": -1.86, "optB88-vdW": -1.59, "RPBE": -1.49}, {"member": "NiSi(111)", "rev-vdW-DF2": -1.89, "r²SCAN+rVV10": -2.15, "optB88-vdW": -1.92, "RPBE": -1.88}, {"member": "NiSi₂(111)", "rev-vdW-DF2": -1.39, "r²SCAN+rVV10": -1.64, "optB88-vdW": -1.43, "RPBE": -1.32}, {"member": "Ni₂Al₃(10-11)", "rev-vdW-DF2": -2.22, "r²SCAN+rVV10": -2.44, "optB88-vdW": -2.29, "RPBE": -2.21}, {"member": "PtSi(011)", "rev-vdW-DF2": -1.96, "r²SCAN+rVV10": -2.3, "optB88-vdW": -1.94, "RPBE": -2.0}, {"member": "Rh(111)", "rev-vdW-DF2": -2.03, "r²SCAN+rVV10": -2.27, "optB88-vdW": -1.93, "RPBE": -1.83}, {"member": "RhAl(110)", "rev-vdW-DF2": -1.85, "r²SCAN+rVV10": -2.03, "optB88-vdW": -1.78, "RPBE": -1.73}, {"member": "Ru(0001)", "rev-vdW-DF2": -2.42, "r²SCAN+rVV10": -2.64, "optB88-vdW": -2.32, "RPBE": -2.24}, {"member": "ScSi(010)", "rev-vdW-DF2": -2.41, "r²SCAN+rVV10": -2.64, "optB88-vdW": -2.51, "RPBE": -2.47}, {"member": "TaSi₂(10-12)", "note": "I* moves an atom of the slab by 1.39 Å, so it doesn't simply lie on the face as that was cut.", "rev-vdW-DF2": -1.67, "r²SCAN+rVV10": -1.85, "optB88-vdW": -1.62, "RPBE": -1.26}, {"member": "TiN(100)", "rev-vdW-DF2": -1.23, "r²SCAN+rVV10": -1.61, "optB88-vdW": -1.35, "RPBE": -1.29}, {"member": "TiSi(210)", "rev-vdW-DF2": -1.16, "r²SCAN+rVV10": -1.19, "optB88-vdW": -1.14, "RPBE": -0.94}, {"member": "Ti₅Si₃(0001)", "note": "HI* has no spin in r²SCAN+rVV10, which would make the slab a stronger magnet. Its energy includes rev-vdW-DF2's change with spin less the clean slab's, of -0.01 eV. HI* had the program's warning on its electronic state: unconfirmed state. H* has no spin in r²SCAN+rVV10, which would make the slab a stronger magnet. Its energy includes rev-vdW-DF2's change with spin less the clean slab's, of -0.03 eV. H* had the program's warning on its electronic state: changed order, unconfirmed state. I* has no spin in r²SCAN+rVV10, which would make the slab a stronger magnet. Its energy includes rev-vdW-DF2's change with spin less the clean slab's, of -0.03 eV. I* had the program's warning on its electronic state: unconfirmed state.", "rev-vdW-DF2": -3.44, "r²SCAN+rVV10": -3.68, "optB88-vdW": -3.45, "RPBE": -3.3}, {"member": "W(110)", "rev-vdW-DF2": -2.4, "r²SCAN+rVV10": -2.66, "optB88-vdW": -2.37, "RPBE": -2.34}, {"member": "ZrSi₂(021)", "rev-vdW-DF2": -1.96, "r²SCAN+rVV10": -2.2, "optB88-vdW": -1.93, "RPBE": -1.84}, {"member": "hexagonal MoSi₂(10-11)", "note": "I* moves an atom of the slab by 0.85 Å, so it doesn't simply lie on the face as that was cut.", "rev-vdW-DF2": -1.68, "r²SCAN+rVV10": -1.94, "optB88-vdW": -1.66, "RPBE": -1.4}, {"member": "tetragonal MoSi₂(110)", "rev-vdW-DF2": -1.18, "r²SCAN+rVV10": -1.22, "optB88-vdW": -1.24, "RPBE": -1.14}, {"member": "tetragonal MoSi₂(112)", "rev-vdW-DF2": -1.78, "r²SCAN+rVV10": -1.99, "optB88-vdW": -1.81, "RPBE": -1.82}, {"member": "tetragonal WSi₂(112)", "rev-vdW-DF2": -1.86, "r²SCAN+rVV10": -2.08, "optB88-vdW": -1.89, "RPBE": -1.87}, {"member": "β-Mo₂N(001)", "rev-vdW-DF2": -2.35, "r²SCAN+rVV10": -2.51, "optB88-vdW": -2.29, "RPBE": -2.16}, {"member": "γ-TiAl(110)", "rev-vdW-DF2": -1.74, "r²SCAN+rVV10": -1.87, "optB88-vdW": -1.74, "RPBE": -1.58}, {"member": "δ-Ni₂Si(100)", "rev-vdW-DF2": -1.5, "r²SCAN+rVV10": -1.61, "optB88-vdW": -1.43, "RPBE": -1.36}, {"member": "ε-TaN(10-11)", "rev-vdW-DF2": -2.51, "r²SCAN+rVV10": -2.71, "optB88-vdW": -2.54, "RPBE": -2.45}, {"member": "η₂-CuAl(001)", "rev-vdW-DF2": -1.73, "r²SCAN+rVV10": -1.77, "optB88-vdW": -1.85, "RPBE": -1.68}, {"member": "θ-CuAl₂(001)", "rev-vdW-DF2": -1.47, "r²SCAN+rVV10": -1.65, "optB88-vdW": -1.53, "RPBE": -1.38}, {"member": "θ-CuAl₂(101)", "rev-vdW-DF2": -1.68, "r²SCAN+rVV10": -2.04, "optB88-vdW": -1.67, "RPBE": -1.61}]}, {"quantity": "the barrier, as the rise from the reactants to the highest of them, the top and the products, in eV"}]}